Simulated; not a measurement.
{"formula": "GaAlP2", "space_group": "I-42d", "property": "point defect", "of": {"defect": "Ga vacancy"}, "method": {"name": "HSE06 supercell at one k-point, with the atoms held where r²SCAN left them after a search in PBEsol, and corrected for its size", "program": "VASP 6.6.1, with our DFT code for the band gap and the permittivities, and pydefect 0.10.1 for the correction", "known_error": "This sort of defect wasn't checked systematically, but donors' levels deeper than 0.1 eV were 0.3 eV from measured ones on average, and anion vacancies' 0.5 eV; it binds localised holes less deeply than our study in r²SCAN, by up to 2 eV in the widest gaps."}, "notes": ["At a charge of −1 or above, the vacancy's holes can bond the anions around it in many ways. So further starting structures brought those anions together, or moved one towards the empty site. The most promising new structures, if any, were also relaxed in r²SCAN, and count where it finds them clearly lower. A still lower one isn't ruled out.", "The remaining notes are on the crystal's structure and ground state.", "The gap in r²SCAN is typically 20 to 30% too narrow, by our tests."], "caution": "Some of these results are doubtful; see the notes after them.", "structure": {"cell": {"a": 5.465, "c": 10.935}, "sites": [["Ga", "4a", 0, 0, 0], ["Al", "4b", 0, 0, 0.5], ["P", "8d", 0.2496, 0.25, 0.125]], "relaxed_in": "r²SCAN", "starting_structure": "a calculated one from the Alexandria database"}, "values": {"host_band_gap_eV": 2.28, "stable_charges": [3, 1, -2, -3], "further_charges_may_be_stable": true, "transition_levels": [{"charges": "+3/+1", "above_valence_band_eV": 0.61, "below_conduction_band_eV": 1.68}, {"charges": "+1/-2", "above_valence_band_eV": 1.19, "below_conduction_band_eV": 1.09}, {"charges": "-2/-3", "above_valence_band_eV": 1.6, "below_conduction_band_eV": 0.68}]}, "ground_state": {"method": "r²SCAN", "program": "our DFT code", "energy_above_hull_meV_per_atom": 4, "magnetic_order": "none"}, "notes_on_the_results": {"notes": ["Charges from +3 to −3 were calculated, in a supercell of 48 atoms whose images lie 10.2 Å apart. There, at one mean-value k-point, away from Γ, VASP relaxed 42 defect structures with PBEsol, and then, with r²SCAN, the best at each charge that the defect held. A relaxation stops, often at its first step in the second functional, once it is predicted to gain under 4 meV more in the first or 8 meV in the second, and that gain is counted. One that runs out of steps may have up to 50 meV left. The size correction (after Kumagai and Oba) uses a static permittivity of 10.4.", "VASP then ran HSE06 on eight of the defect's structures and on the perfect cell, with the atoms held. Those are the states that were stable in r²SCAN or might become so, and the hybrid hasn't tested any other charge. The valence-band top is the perfect cell's highest level, moved by r²SCAN's step from its k-point to the true top, and the gap of 2.3 eV is HSE06's by our DFT code.", "As the Fermi level rises through the gap, the defect's charge goes from +3 to +1, then −2, then −3. (+3/+1) lies 0.61 eV above the valence-band top and 1.68 eV below the conduction-band bottom. It takes more than one electron at once (negative U), and there the charge +2 lies 0.14 eV higher. (+1/−2) lies 1.19 eV above the valence-band top and 1.09 eV below the conduction-band bottom. It takes more than one electron at once (negative U), and there the charge 0 lies 0.38 eV higher and −1 lies 0.08 eV higher. (−2/−3) lies 1.60 eV above the valence-band top and 0.68 eV below the conduction-band bottom.", "Counting from the valence-band top, the study from r²SCAN's energies, in the same gap, has (+3/+1) at 0.56 eV; (+1/−1) at 1.03 eV; (−1/−2) unsettled at 1.16 eV; (−2/−3) at 1.70 eV. That study's energy at a charge of −2 isn't plain r²SCAN's, whose self-interaction tends to spread a carrier. The trapped hole's energy is taken from its orbital, as calculated in the same structure without that carrier.", "At a charge of −3, its 4 nearest P (at first 2.37 Å away) move about 0.1 Å inwards. At a charge of −2, with one unpaired electron and 58% of the atoms' spin on one P, its 4 nearest P (at first 2.37 Å away) move by up to 0.1 Å outwards and 0.1 Å inwards. At a charge of +1, one P atom nearby moves 2.4 Å, into the empty site, and then has 3 P at 2.26 Å. At a charge of +3, one P atom nearby moves 2.3 Å, into the empty site, and then has 3 P at 2.26 Å.", "With self-interaction taken out, the study in r²SCAN traps a hole 1.70 eV from the valence-band top, at a charge of −2. Methods can differ by half an eV or more on such a carrier, even on one structure.", "At a charge of +1 and +3 it has in effect become P on Ga's site beside a vacancy of P. No barrier to that change was calculated, so a plain vacancy may persist, with other levels. Only the nearest neighbours are listed, so longer bonds may be left out.", "Another form of this crystal is 1 meV per atom lower, so this one may be unstable to a distortion that this supercell can't hold."]}, "run_times": {"this_property": ["Our DFT code, r²SCAN single point (8 atoms, 75 k-points): 6 s on 4 vCPUs (AMD EPYC).", "Our DFT code, HSE06 single point with band energies (8 atoms, 75 k-points, bands at 3 k-points): 28 s on 16 vCPUs (AMD EPYC).", "Our DFT code, r²SCAN single point with band energies (8 atoms, 147 k-points, bands at 4 k-points): 9 s on 4 vCPUs (AMD EPYC).", "Our DFT code, r²SCAN DFPT Γ-point phonons, permittivity and Born charges with their ground state (8 atoms, 5×5×5 k-mesh, further k-points of its own for the field's response): 27 s on 16 vCPUs (AMD EPYC).", "pydefect, finite-size charge corrections, 58 runs: 2 to 4 s each on 4 vCPUs (AMD EPYC), summing to 2.1 min.", "Its runs, timed or not, include those on the perfect crystal, and the semilocal search for the defect's structures."]}}